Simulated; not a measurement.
{"formula": "LaIrSn2", "space_group": "Cmcm", "property": "Mössbauer parameters", "of": {"nucleus": "119Sn"}, "method": {"name": "r²SCAN", "program": "dft", "known_error": "In our tests its isomer shifts missed 27 measured ones by 0.12 mm/s on average, and its splittings were typically a quarter off, and too large for tin(II)."}, "notes": ["The parameters are for atoms at rest. Velocities are for the γ ray of 23.87 keV. The splitting has the sign of eQVzz, for the excited level's tabulated quadrupole moment Q of −132 mb (Stone, IAEA, INDC(NDS)-0833, 2021). A site's number counts its element's sites in the structure's order.", "The isomer shift is against CaSnO₃ or SnO₂, from the density at the nucleus by a straight line that is fitted to the measured shifts of 27 sites. How well it ranks similar crystals hasn't been tested.", "Spin–orbit coupling is left out, which can move the gradients at and beside Ir and Sn. In our tests it moved some heavy elements' by next to nothing, and Bi's in Bi₂Se₃ by over half."], "values": {"sites": {"Sn1": {"isomer_shift_mm_per_s": 1.89, "quadrupole_splitting_mm_per_s": -1.04, "Vzz_1e21_V_per_m2": 11.8, "asymmetry": 0.6, "Vzz_axis": "along c"}, "Sn2": {"isomer_shift_mm_per_s": 1.53, "quadrupole_splitting_mm_per_s": 0.58, "Vzz_1e21_V_per_m2": -7.01, "asymmetry": 0.11, "Vzz_axis": "along b"}}, "mean_isomer_shift_mm_per_s": 1.71}, "structure": {"cell": {"a": 4.564, "b": 19.001, "c": 4.627}, "sites": [["La", "4c", 0, 0.1139, 0.25], ["Ir", "4c", 0, 0.322, 0.25], ["Sn", "4c", 0, 0.4566, 0.25], ["Sn", "4c", 0, 0.749, 0.25]], "relaxed_in": "r²SCAN", "starting_structure": "a calculated one from the Alexandria database"}, "ground_state": {"method": "r²SCAN", "program": "dft", "energy_above_hull_meV_per_atom": 13, "magnetic_order": "none"}, "notes_on_the_results": {"notes": ["By Löwdin's projections, Sn1's valence shell holds 1.38 s and 2.88 p electrons, of which the p orbital along the axis of Vzz holds 0.85 electrons, and the two across it 1.01 each on average; Sn2's valence shell holds 1.32 s and 2.75 p electrons, of which the p orbital along the axis of Vzz holds 1.00 electrons, and the two across it 0.87 each on average. These counts move charge from anions to cations, so they compare only between sites with like neighbours, and to about 0.03 electron. In our tests an imbalance of under 0.2 electron followed the gradient poorly. In a few test crystals an s electron was worth about +3.6 mm/s of shift, and a p electron −0.4.", "The remaining notes are on the crystal's structure and ground state.", "The crystal lies 13 meV per atom above another structure of this formula, one built by analogy with a form of LaRhSn₂, in space group Cmcm too but with its atoms arranged differently."]}, "run_times": {"this_property": ["r²SCAN single point with electric field gradients, 2 runs (8 atoms): 29 s (1,050 k-points) and 37 s (1,944 k-points) on 16 vCPUs (Intel Xeon).", "r²SCAN single point (8 atoms, 540 k-points): 67 s on 4 vCPUs (Intel Xeon).", "Together these used 22 vCPU-minutes."]}}